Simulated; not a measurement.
{"title": "Cd dissolved in TiSi₂", "series": ["Cd in silicides, between the sites", "Cd in silicides, on a metal's site", "Cd in silicides, on a non-metal's site", "Guests in TiSi₂, between the sites", "Guests in TiSi₂, on the Si site", "Guests in TiSi₂, on the Ti site"], "method": "Plane-wave PAW DFT in our DFT code, in a neutral periodic cell of the ideal crystal, of fixed size, at 0 K, with no zero-point energy or spin–orbit coupling. The learned potential PET-OMat-S 1.0 proposed starting structures, and gives none of the values. r²SCAN relaxed them with quicker settings: a 2×2×2 k-mesh, a smearing of 0.2 eV, coarser grids, larger cores for a host's late metals, and plane waves that fade out around 390 eV. r²SCAN's energies are single points at those structures, on a 6×6×5 mesh (interpolated from a coarser one) with that cutoff at 390 eV and a search for lower electronic and magnetic states, and are extrapolated from a smearing of 0.1 eV to none. PBEsol, RPBE and optB86b-vdW gave single points on the coarse mesh, with spin only where r²SCAN has moments and with those structures stretched to each one's own lattice, and take r²SCAN's correction for the mesh.", "definitions": "A solution energy is that of putting one guest atom in the crystal, and is positive where that costs energy. The guest comes from hexagonal close-packed Cd. A removed host atom goes to a reservoir at either of two limits. Each is where the host meets that pure element (hexagonal close-packed Ti; diamond-cubic Si) or, if that comes first, where the other element's vacancies cost nothing. Each method has its own limits, which are named as in r²SCAN. These are outer bounds, which ignore antisites, the host's other compounds and any that the guest would form. A relaxation volume is by how much the defect would swell the crystal at a fixed shape (which the bulk modulus also assumes), from the cell's pressure. The strain energy is roughly what that swelling would take off the solution energy, and hasn't been taken off. A route's highest saddle includes the making of any vacancy, and so is its activation energy in equilibrium, along its easiest direction. Routes and sites that aren't listed aren't compared, and may be lower.", "known_errors": "These solution energies haven't been checked against measurements. Interstitials' barriers in compounds haven't been checked against measurements. In compounds, activation energies were on average 51% off the measured ones, and 9 of 10 were too high. That misses our mark for the values. In tests, a final mesh 1.6 times as dense moved 9 solution energies by 0.03 eV on average (0.9% of their size, and 0.06 eV at most). Cells of twice the size moved 15 solution energies by 0.05 eV on average (1.4% of their size, and 0.19 eV at most). VASP in our DFT code's place moved 9 solution energies by 0.01 eV on average (0.3% of their size, and 0.03 eV at most).", "host": {"name": "TiSi₂", "structure": "the C54 phase", "space_group": "Fddd (70)", "r²SCAN lattice constants, Å": [4.779, 8.227, 8.523], "r²SCAN bulk modulus, GPa": 151, "supercell": "96 sites, at least 11.85 Å from their images", "formation energy, eV per atom": {"r²SCAN": -0.53, "PBEsol": -0.67, "RPBE": -0.52, "optB86b-vdW": -0.55}, "r²SCAN mean Bader charges, e": {"Ti": 1.25, "Si": -0.62}, "r²SCAN chemical potentials, in eV from the pure elements'": {"Ti-rich": {"Ti": 0.0, "Si": -0.79}, "Si-rich": {"Ti": -1.59, "Si": 0.0}}}, "sites": {"on the Ti site": {"solution energy, eV": {"against pure Ti": {"r²SCAN": 4.25, "PBEsol": 4.05, "RPBE": 4.01, "optB86b-vdW": 3.99}, "Ti-rich": {"r²SCAN": 4.25, "PBEsol": 4.05, "RPBE": 4.01, "optB86b-vdW": 3.99}, "Si-rich": {"r²SCAN": 2.66, "PBEsol": 2.05, "RPBE": 2.47, "optB86b-vdW": 2.33}}, "agreement": "r²SCAN, PBEsol, RPBE and optB86b-vdW put its value against pure Ti from 3.99 to 4.25 eV, a spread of 6% of r²SCAN's value.", "in r²SCAN": {"guest's nearest atoms' distances, Å": {"Si": [2.69, 2.7, 2.7, 2.7, 2.92, 2.92, 2.92, 2.92, 2.97, 2.97], "Ti": [3.2, 3.2, 3.2, 3.2]}, "guest's Bader charge, e": 0.13, "guest's Bader volume, Å³": 16.5, "guest's moment, μB": 0.0, "relaxation volume, Å³": 9.0, "those distances in the perfect crystal, Å": {"Si": [2.55, 2.55, 2.55, 2.55, 2.74, 2.74, 2.74, 2.74, 2.78, 2.78], "Ti": [3.19, 3.19, 3.19, 3.19]}, "guest's distance from the site, Å": 0.0, "largest move of a host atom, Å": 0.2, "strain energy of the fixed cell, eV": 0.03, "atoms around the guest (x y z from it, Å)": "Si -1.26 -0.84 -2.23; Si 1.25 0.84 -2.23; Si 1.25 -0.84 2.23; Si -1.25 0.84 2.23; Si 2.53 -1.45 -0.05; Si -2.54 -1.45 0.05; Si -2.54 1.45 -0.05; Si 2.54 1.45 0.05; Si 0.00 -2.97 0.00; Si 0.00 2.97 0.00; Ti 1.17 -2.07 -2.13; Ti -1.18 2.07 -2.13; Ti -1.18 -2.07 2.14; Ti 1.17 2.07 2.13"}}, "on the Si site": {"solution energy, eV": {"against pure Si": {"r²SCAN": 2.3, "PBEsol": 2.43, "RPBE": 2.28, "optB86b-vdW": 2.2}, "Ti-rich": {"r²SCAN": 1.51, "PBEsol": 1.43, "RPBE": 1.51, "optB86b-vdW": 1.37}, "Si-rich": {"r²SCAN": 2.3, "PBEsol": 2.43, "RPBE": 2.28, "optB86b-vdW": 2.2}}, "agreement": "r²SCAN, PBEsol, RPBE and optB86b-vdW put its value against pure Si from 2.20 to 2.43 eV, a spread of 10% of r²SCAN's value.", "in r²SCAN": {"guest's nearest atoms' distances, Å": {"Si": [2.64, 2.64, 2.76, 2.78, 2.78, 3.15, 3.15, 3.16, 3.16], "Ti": [2.67, 2.67, 2.81, 2.81, 2.86]}, "guest's Bader charge, e": -0.23, "guest's Bader volume, Å³": 16.5, "guest's moment, μB": 0.0, "relaxation volume, Å³": 10.8, "those distances in the perfect crystal, Å": {"Si": [2.52, 2.52, 2.67, 2.79, 2.79, 3.19, 3.19, 3.19, 3.19], "Ti": [2.55, 2.55, 2.74, 2.74, 2.78]}, "guest's distance from the site, Å": 0.01, "largest move of a host atom, Å": 0.12, "strain energy of the fixed cell, eV": 0.04, "atoms around the guest (x y z from it, Å)": "Si -1.26 0.67 2.22; Si 1.26 0.67 -2.22; Ti -1.24 -0.74 -2.24; Ti 1.25 -0.74 2.24; Si 0.00 2.76 0.00; Si -2.38 -1.43 -0.02; Si 2.38 -1.43 0.02; Ti 2.44 1.39 -0.01; Ti -2.45 1.39 0.01; Ti 0.00 -2.86 0.00; Si -1.17 2.02 -2.11; Si 1.17 2.02 2.12; Si -1.18 -2.03 2.11; Si 1.18 -2.03 -2.12"}}, "added, as an interstitial": {"solution energy, eV": {"r²SCAN": 4.36, "PBEsol": 4.5, "RPBE": 4.34, "optB86b-vdW": 4.27}, "agreement": "r²SCAN, PBEsol, RPBE and optB86b-vdW put it from 4.27 to 4.50 eV, a spread of 5% of r²SCAN's value.", "in r²SCAN": {"form": "The guest is on a site of Si, 0.13 Å from its centre. Empty or shared site: Si (2.5 Å from the guest). An atom of Si (3.2 Å from the guest) lies off the sites, 2.24 Å from an atom of Si. An atom of Si (3.2 Å from the guest) lies off the sites, 2.24 Å from an atom of Si.", "guest's nearest atoms' distances, Å": {"Si": [2.6, 2.6, 2.84, 2.84, 3.13, 3.13, 3.21, 3.21, 3.25, 3.25], "Ti": [2.71, 2.71, 2.8, 2.8, 2.97]}, "guest's Bader charge, e": -0.15, "guest's Bader volume, Å³": 16.8, "guest's moment, μB": 0.0, "relaxation volume, Å³": 27.9, "atoms around the guest (x y z from it, Å)": "Si 1.27 -0.52 2.21; Si -1.27 -0.52 -2.21; Ti -1.24 0.94 2.22; Ti 1.24 0.94 -2.22; Ti 2.52 -1.21 -0.01; Ti -2.52 -1.21 0.01; Si 2.36 1.57 0.00; Si -2.37 1.57 0.01; Ti 0.00 2.97 0.00; Si 1.35 -1.59 -2.33; Si -1.35 -1.59 2.33; Si 0.94 -3.01 -0.63; Si -0.94 -3.01 0.63; Si -1.18 2.16 -2.12; Si 1.18 2.16 2.12", "strain energy of the fixed cell, eV": 0.27}}}, "compared": {"Ti-rich": {"lowest of these sites": {"r²SCAN": "Si site", "PBEsol": "Si site", "RPBE": "Si site", "optB86b-vdW": "Si site"}, "each route's highest saddle over the guest on its lowest site, eV": {"as an interstitial": {"r²SCAN": 3.79, "PBEsol": 3.93, "RPBE": 3.76, "optB86b-vdW": 3.75}, "by Si vacancies": {"r²SCAN": 2.09, "PBEsol": 2.44, "RPBE": 2.02, "optB86b-vdW": 2.11}}, "lowest of these routes": {"r²SCAN": "by Si vacancies", "PBEsol": "by Si vacancies", "RPBE": "by Si vacancies", "optB86b-vdW": "by Si vacancies"}}, "Si-rich": {"lowest of these sites": {"r²SCAN": "Si site", "PBEsol": "Ti site", "RPBE": "Si site", "optB86b-vdW": "Si site"}, "each route's highest saddle over the guest on its lowest site, eV": {"as an interstitial": {"r²SCAN": 2.99, "PBEsol": 3.31, "RPBE": 2.99, "optB86b-vdW": 2.93}, "by Si vacancies": {"r²SCAN": 2.88, "PBEsol": 3.84, "RPBE": 2.79, "optB86b-vdW": 2.94}}, "lowest of these routes": {"r²SCAN": "by Si vacancies", "PBEsol": "as an interstitial", "RPBE": "by Si vacancies", "optB86b-vdW": "as an interstitial"}}}, "run_times": ["r²SCAN relaxation of the perfect supercell, in our DFT code (96 atoms): 31 s on 16 vCPUs (AMD EPYC).", "r²SCAN single points at the full cutoff, on the fine mesh with a search for lower electronic states, and on the coarse mesh, in our DFT code (96 atoms): 373 s on 16 vCPUs (AMD EPYC).", "single points in PBEsol, RPBE, optB86b-vdW, in our DFT code (96 atoms): 50 s on 8 vCPUs (AMD EPYC).", "relaxations of a reference crystal or molecule in each functional, in our DFT code, 8 runs (2 to 8 atoms): 5 to 85 s each on 8 vCPUs (AMD EPYC, AMD EPYC 9755, Intel Xeon 6975P-C).", "a search for single sites' forms with the learned potential PET-OMat-S 1.0, which only proposes structures, 2 runs (96 atoms): 31 to 55 s each on 4 vCPUs (AMD EPYC, Intel Xeon).", "r²SCAN relaxations of one site, in our DFT code, 2 runs (96 atoms): 49 to 67 s each on 8 vCPUs (AMD EPYC 9755, Intel Xeon 6975P-C).", "r²SCAN single points at the full cutoff, on the fine mesh with a search for lower electronic states, and on the coarse mesh, in our DFT code, 6 runs (96 to 97 atoms): 21 to 28 s each on one H100.", "single points in PBEsol, RPBE, optB86b-vdW, in our DFT code, 3 runs (96 to 97 atoms): 10 to 20 s each on one H100.", "a search for forms and paths with the learned potential PET-OMat-S 1.0, which only proposes structures, 2 runs (97 atoms): 1,371 to 1,491 s each on 8 vCPUs (AMD EPYC, Intel Xeon).", "a stretch of the search for the lowest path, which is many r²SCAN relaxations and elastic bands, in our DFT code (97 atoms): 385 s on one H100."]}